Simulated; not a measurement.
{"formula": "Hf2MnRu", "space_group": "P4/mmm", "property": "magnetocrystalline anisotropy and orbital moments", "method": {"name": "r²SCAN with spin–orbit coupling, in the projected form, by second variation, summed by tetrahedra", "program": "dft", "known_error": "On 20 ferromagnetic metals in our tests, given their measured structures and orders, it had the measured easy direction for 16 and the anisotropy constant within a factor of two for 10, but another order can reverse its sign. r²SCAN has no unique form for spins that can tilt. On 60 random magnets with small cells, in the DFT code but with smearing, older PAW data and coarser k-meshes, the spin–orbit part in its multicollinear form, which we trust less, differed from the projected form's by a median of 21%, and had the other sign for 6. In the projected form, second variation came within 10% of self-consistent runs for 56 of the 58 of those that had both."}, "notes": ["The anisotropy is for 0 K, and includes the dipolar energy. We haven't tested the orbital moments against measurements.", "The remaining notes are on the crystal's structure and ground state.", "r²SCAN can give a metal moments that are too large, or that the real one lacks, and can choose the wrong order."], "caution": "Some of these results are doubtful; see the notes after them.", "values": {"anisotropy_constant_MJ_per_m3": -0.35, "anisotropy_energy_meV_per_magnetic_atom": -0.15, "easy_plane_at_right_angles_to": "c", "direction_is_clear_of_the_k_point_error": true, "field_that_turns_it_out_of_the_plane_T": 2.8, "spin_magnetisation_T": 0.32, "orbital_moments_μB": {"spins along c": {"Hf": -0.034, "Mn": -0.027, "Ru": 0.005}, "spins along a": {"Hf": -0.046, "Mn": -0.025, "Ru": 0.015}}}, "structure": {"cell": {"a": 3.208, "c": 6.642}, "sites": [["Hf", "2g", 0, 0, 0.2557], ["Mn", "1c", 0.5, 0.5, 0], ["Ru", "1d", 0.5, 0.5, 0.5]], "relaxed_in": "r²SCAN", "starting_structure": "a calculated one from the Alexandria database"}, "ground_state": {"method": "r²SCAN", "program": "dft", "energy_above_hull_meV_per_atom": 79, "magnetic_order": "ferromagnetic", "kind_of_order_is_decided_in_this_method": false}, "notes_on_the_results": {"notes": ["Spin–orbit coupling is added to the collinear state by second variation. In r²SCAN the spin moments within atomic spheres are Hf −0.30, Mn 3.01 μB.", "The spins lie in the plane at right angles to c. Along c they cost 0.150 meV per magnetic atom more, so K = −0.351 MJ/m³, to within about 0.169 from the k-points and how they are summed.", "In meV per magnetic atom, the energy along a less that along c is made of −0.108 from spin–orbit coupling in second variation with smearing, +0.007 from removing the smearing and −0.048 from the dipolar fields between the atoms (without a sample's shape). Half the change in each element's spin–orbit energy is Hf +0.371, Mn −0.148, Ru −0.457. That splits what two elements cause together equally between them, and would add up to the first part if second order were exact. Here the shares add up to −0.234, which is far from it, so they are at best a rough guide to which element causes the anisotropy.", "Orbital moments are means over a site's atoms, projected on orthogonalised (Löwdin) atomic orbitals, in second variation, and positive where parallel to the atom's spin.", "As a magnet it has no easy axis, and so no magnetic hardness.", "The elements' parts add up to far more than the first part, as second order isn't enough, so second variation may be far off a self-consistent result.", "The dipolar part is summed over the spin density of the run without spin–orbit coupling. It leaves out each atom's field on itself, taking an atom to be all the points that lie nearest to it. With touching spheres as the atoms, it would be −0.047 meV per magnetic atom, in place of −0.048.", "In its projected form, r²SCAN sees the spin density only along the direction that is being tested, so a tilt of the spins away from that direction has no exchange field.", "By the DFT code's own check, second variation's spin–orbit part may be off even in sign, through terms of higher order in the coupling or too coarse a k-mesh.", "The finest k-mesh has 13,824 points. The directions' energies are summed on it by tetrahedra, which have no smearing but converge more slowly with the k-mesh. The density, the spin and orbital moments and the elements' shares have a Gaussian smearing of 0.1 eV. The PAW data and the cutoff, of 528 eV, are the defaults of the DFT code.", "The remaining notes are on the crystal's structure and ground state.", "The magnetic order is undecided, since the lowest states are too close to rank with confidence."]}, "run_times": {"this_property": ["r²SCAN single point (4 atoms, 512 k-points, spin-polarised): 10 s on 4 vCPUs (Intel Xeon).", "NumPy and SciPy, dipolar sum over the spin density: 1 s on 4 vCPUs (Intel Xeon).", "r²SCAN single point with force-theorem magnetic anisotropy, continued from the converged state, 2 runs (4 atoms, 512 k-points, spin-polarised): 68 s (4,096-point k-mesh for the non-self-consistent bands) and 2.3 min (13,824-point k-mesh for the non-self-consistent bands) on 4 vCPUs (Intel Xeon).", "Together these used 14 vCPU-minutes."]}}